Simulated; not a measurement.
{"property": "energy of a planar fault", "host": "CdTe", "host_structure": "zinc-blende", "fault": "coherent twin boundary on (1 1 1)", "condition": "−3% of normal strain", "series": ["The coherent twin boundary on (1 1 1) in zinc-blende CdTe, by normal strain"], "definition": "The energy is the excess over the perfect crystal, for each unit of the fault's area. The twin is a rotated one, which keeps the crystal's polarity. The strain lies along the normal, with the plane's lattice held. Every functional's energy is at r²SCAN's constant normal stress, and counts the work done against that, which is most of the strain's effect, so their agreement on it says little.", "method": "r²SCAN, with plane waves and PAW, in a periodic cell of 40 atoms with no vacuum, and two boundaries in its 73 Å. The stacking defines the structure, so none was searched for. The atoms and the cell relaxed along the normal, keeping the threefold symmetry. The plane waves faded out smoothly about a cutoff of 390 eV, with Gaussian smearing of 0.01 eV, and energies are taken to zero width. It was relaxed on 6×6×1 k-points, and its energy is on 10×10×1. The DFT code's search for lower electronic states ran on each final structure, and included magnetic ones. HSE06, PBEsol and LDA repeated it as single points on r²SCAN's structures, at 300, 300 and 300 eV. The structures were scaled by 0.990 for PBEsol and 0.977 for LDA, which brings the pure host to that functional's own volume. HSE06 took the coarser mesh, and its energies add r²SCAN's change from that to the finer one. TASK gave band edges alone. There is no spin–orbit coupling, and no vibration or temperature. Neighbours are listed out to 3.46 Å, or to 1.22 times the nearest one's distance if that is more.", "known_errors": "Against measured intrinsic, I2 and single Shockley faults in 20 semiconductors, the median error was 10% (6 mJ/m²) in r²SCAN, 11% in HSE06, 18% in PBEsol and 29% in LDA. r²SCAN missed by a factor of 1.7 to 4.6 in ZnO, where it was low, and in GaN, InN, BeO, ZnS and ZnSe, where it was high. Other stackings' energies weren't checked. Cells half as long again moved 14 faults' energies by 1.2 mJ/m² (0.5%) on average, and at most by 9 (2.5%). The effect of strain or of carriers hasn't been checked against measurements.", "fault_energy_mJ_per_m2": {"r2SCAN": 6.8, "HSE06": 6.2, "PBEsol": 7.9, "LDA": 9.3}, "agreement": "The methods agree on the sign. They span 3.1, or 41% of their mean size.", "band_edges": {"about": "These are one-electron levels of the repeated cell, with no exciton. Each shift is from the perfect crystal's edge, aligned by the atoms' potentials midway between faults, and a narrowing over the gap means that the bands overlap. r²SCAN looked for the edges at the crystal's valleys and along lines of the plane's zone, and the other functionals took its best k-points, which are in the cell's first two reciprocal vectors. A share is a level's within 4 Å of a fault's middle, where 20% of the atoms lie. A level that the fault binds weakly or repels depends on the faults' spacing, and on the field that their steps of potential leave between them. A shift away from the gap comes from the repetition, and a lone fault has none. Against 12 measured falls of an exciton's energy at stacking faults, HSE06's narrowing had a median error of 23% (0.03 eV). It was within 15% for six of seven faults in 4H-SiC and 78% too large for the (4,1) fault, and 31 to 52% too small in GaN, ZnO and GaAs. Other boundaries' levels weren't checked. Cells half as long again moved five narrowings by 0.02 eV (14%) on average, and more than doubled 3C-SiC's, which is polar.", "HSE06": {"perfect_gap_eV": 1.503, "narrowing_eV": -0.012, "last_filled_level": {"shift_eV": -0.006, "share_near_a_fault": 0.2, "k_in_the_plane": [0.0, 0.0]}, "first_empty_level": {"shift_eV": 0.007, "share_near_a_fault": 0.18, "k_in_the_plane": [0.0, 0.0]}}, "r2SCAN": {"perfect_gap_eV": 1.163, "narrowing_eV": -0.013, "last_filled_level": {"shift_eV": -0.005, "share_near_a_fault": 0.19, "k_in_the_plane": [0.0, 0.0]}, "first_empty_level": {"shift_eV": 0.007, "share_near_a_fault": 0.18, "k_in_the_plane": [0.0, 0.0]}}, "TASK": {"perfect_gap_eV": 1.97, "narrowing_eV": -0.013, "last_filled_level": {"shift_eV": -0.005, "share_near_a_fault": 0.19, "k_in_the_plane": [0.0, 0.0]}, "first_empty_level": {"shift_eV": 0.008, "share_near_a_fault": 0.17, "k_in_the_plane": [0.0, 0.0]}}, "agreement_on_the_narrowing": "The methods agree on the sign. They span 0.001, or 8% of their mean size."}, "rise_in_an_electron's_potential_energy_across_the_fault_towards_the_cation_face_eV": {"r2SCAN": 0.01, "HSE06": 0.011, "PBEsol": 0.007, "LDA": 0.004}, "at_the_fault_r2SCAN": {"energy_for_each_cell_of_the_plane_meV": 7.9, "area_of_that_cell_ang2": 18.62, "on_the_coarser_mesh_mJ_per_m2": 6.7, "expansion_along_the_normal_ang": 0.015, "layers_by_cubic_or_hexagonal_stacking": "ccccchccccccccchcccc", "nearest_inequivalent_atoms": [{"element": "Cd", "height_ang": -5.08, "stacking": "cubic", "neighbours_ang": "1 Te at 2.803, 3 Te at 2.814", "bader_charge_e": 0.61}, {"element": "Te", "height_ang": -2.28, "stacking": "cubic", "neighbours_ang": "1 Cd at 2.803, 3 Cd at 2.817", "bader_charge_e": -0.62}, {"element": "Cd", "height_ang": -1.4, "stacking": "hexagonal", "neighbours_ang": "1 Te at 2.809, 3 Te at 2.817", "bader_charge_e": 0.61}, {"element": "Te", "height_ang": 1.4, "stacking": "hexagonal", "neighbours_ang": "1 Cd at 2.809, 3 Cd at 2.815", "bader_charge_e": -0.61}, {"element": "Cd", "height_ang": 2.28, "stacking": "cubic", "neighbours_ang": "1 Te at 2.803, 3 Te at 2.815", "bader_charge_e": 0.61}, {"element": "Te", "height_ang": 5.08, "stacking": "cubic", "neighbours_ang": "1 Cd at 2.803, 3 Cd at 2.815", "bader_charge_e": -0.61}]}, "perfect_crystal_r2SCAN": {"space_group": "F-43m (216)", "unstrained_cell_to_which_the_indices_refer": {"a_ang": 6.558, "b_ang": 6.558, "c_ang": 6.558, "alpha": 90.0, "beta": 90.0, "gamma": 90.0}, "bulk_modulus_at_fixed_shape_and_sites_GPa": 40, "unstrained_gap_eV": 1.17, "stress_xx_yy_zz_GPa_tension_positive": [-0.9, -0.9, -2.1], "atoms": [{"element": "Te", "neighbours_ang": "1 Cd at 2.804, 3 Cd at 2.815", "bader_charge_e": -0.61}, {"element": "Cd", "neighbours_ang": "1 Te at 2.804, 3 Te at 2.815", "bader_charge_e": 0.61}]}, "structure_r2SCAN": {"space_group": "P6_3mc (186)", "cell_ang": [[4.637, 0.0, 0.0], [2.318, 4.016, 0.0], [0.0, 0.0, 73.479]], "atoms_ang": ["Cd 0.000 0.000 -0.015", "Te 0.000 0.000 2.789", "Cd 4.637 2.677 3.658", "Te 4.637 2.677 6.461", "Cd 2.318 1.339 7.330", "Te 2.318 1.339 10.134", "Cd 0.000 0.000 11.003", "Te 0.000 0.000 13.806", "Cd 4.637 2.677 14.675", "Te 4.637 2.677 17.479", "Cd 2.318 1.339 18.355", "Te 2.318 1.339 21.164", "Cd 4.637 2.677 22.035", "Te 4.637 2.677 24.838", "Cd 0.000 0.000 25.707", "Te 0.000 0.000 28.510", "Cd 2.318 1.339 29.379", "Te 2.318 1.339 32.183", "Cd 4.637 2.677 33.052", "Te 4.637 2.677 35.856", "Cd 0.000 0.000 36.724", "Te 0.000 0.000 39.528", "Cd 2.318 1.339 40.397", "Te 2.318 1.339 43.201", "Cd 4.637 2.677 44.070", "Te 4.637 2.677 46.873", "Cd 0.000 0.000 47.742", "Te 0.000 0.000 50.546", "Cd 2.318 1.339 51.414", "Te 2.318 1.339 54.218", "Cd 4.637 2.677 55.094", "Te 4.637 2.677 57.903", "Cd 2.318 1.339 58.774", "Te 2.318 1.339 61.577", "Cd 0.000 0.000 62.446", "Te 0.000 0.000 65.250", "Cd 4.637 2.677 66.119", "Te 4.637 2.677 68.922", "Cd 2.318 1.339 69.791", "Te 2.318 1.339 72.595"]}, "run_times": ["r²SCAN relaxation of the perfect crystal, in the DFT code (2 atoms): 9 s on 8 vCPUs (AMD EPYC).", "r²SCAN relaxation of a fault, with single points of it and of the perfect crystal, in the DFT code (40 atoms): 524 s on 16 vCPUs (Intel Xeon 6975P-C).", "HSE06 single points on r²SCAN's structures, in the DFT code (40 atoms): 974 s on 16 vCPUs (Intel Xeon 6975P-C).", "PBEsol search for the perfect crystal's volume, in the DFT code (2 atoms): 4 s on 8 vCPUs (AMD EPYC).", "PBEsol single points on r²SCAN's structures, in the DFT code (40 atoms): 322 s on 16 vCPUs (Intel Xeon 6975P-C).", "LDA search for the perfect crystal's volume, in the DFT code (2 atoms): 3 s on 8 vCPUs (AMD EPYC).", "LDA single points on r²SCAN's structures, in the DFT code (40 atoms): 267 s on 16 vCPUs (Intel Xeon 6975P-C).", "TASK single points on r²SCAN's structures, in the DFT code (40 atoms): 707 s on 16 vCPUs (Intel Xeon 6975P-C)."]}